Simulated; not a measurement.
{"formula": "CaYbH2Cl2", "space_group": "P4mm", "property": "lattice thermal conductivity", "of": {"temperature_K": 600}, "method": {"name": "the phonons' Boltzmann equation with three-phonon, four-phonon and isotope scattering, and wave-like tunnelling between branches, on forces from r²SCAN", "program": "The DFT code, phono3py 4.13 and FourPhonon 1.3, with our own scripts for the force constants", "known_error": "In our test of r²SCAN near 300 K on 7 crystals with such strongly damped phonons, it was typically a factor of 1.4 from the measured value, and mostly too low. None of those was a metal or a magnet, or held hydrogen."}, "notes": ["The crystal is taken as perfectly ordered, and any mixing of its elements on one kind of site, as in a solid solution, would usually lower the conductivity, and greatly if their masses differ widely.", "The conductivity is a mean over directions, for the perfect lattice as it is at 0 K, whether or not that survives to this temperature.", "The force constants were fitted to the forces in 156 randomly displaced supercells, with Born charges found by perturbation theory with r²SCAN.", "The strongest bonds set the cubic forces' share, which says little of a loosely held atom.", "The carriers' medians are weighted by the heat that each mode carries, and that of the free path needn't be the product of the other two. These medians follow whichever modes still carry the heat, so more scattering can raise them.", "The carriers' speed along a direction is only its part that way, and the figures that name no direction are of the mean.", "Branches are counted from the lowest at each wavevector.", "The phonons' mesh has 2,025 wavevectors, and a listed mode's share of the heat is that of all its equivalent wavevectors together. The modes nearest Γ also stand for the longer waves that the mesh misses, so their shares, and those of the lowest frequencies, depend on the mesh. The four-phonon rates are sampled at random, so the lifetime and share of a mode that is scattered mostly that way can be far off.", "Tunnelling between branches is in the conductivity, and is left out of the shares of the heat and of the medians.", "Hydrogen's zero-point motion is large, and its effect on the force constants is left out. In our test, r²SCAN gave LiH 1.5 times its measured conductivity, and NaH 3 times a pressed pellet's.", "An element's sites are numbered in the order in which the structure lists them.", "Wavevectors q are in the reciprocal axes of the conventional cell.", "The values leave out spin–orbit coupling.", "The remaining notes are on the crystal's structure and ground state.", "r²SCAN binds trivalent Yb too weakly, by about 0.6 eV for each Yb atom beyond its usual error, and divalent YbCl₂ by 0.4, in our tests against measurement.", "r²SCAN puts ytterbium's filled 4f states too high, so the real gap may be much wider than r²SCAN's.", "The ground state's two gaps alone don't show whether spin–orbit coupling has inverted the bands.", "With spin–orbit coupling a gap in r²SCAN is usually too narrow, unless the bands are inverted, so it needn't be nearer the real one than the gap without."], "caution": "Some of these results are doubtful; see the notes after them.", "structure": {"cell": {"a": 3.781, "c": 6.89}, "sites": [["Ca", "1a", 0, 0, 0], ["Yb", "1b", 0.5, 0.5, 0.3836], ["H", "2c", 0.5, 0, 0.1946], ["Cl", "1a", 0, 0, 0.5381], ["Cl", "1b", 0.5, 0.5, 0.8422]], "relaxed_in": "r²SCAN", "starting_structure": "a calculated one from the Open Quantum Materials Database"}, "values": {"conductivity_W_per_m_K": 1.4, "conductivity_by_axis_W_per_m_K": {"a": 1.8, "b": 1.8, "c": 0.57}, "isotopically_pure_conductivity_W_per_m_K": 1.4, "conductivity_in_100_nm_grains_W_per_m_K": 1.2, "conductivity_by_axis_within_one_100_nm_grain_W_per_m_K": {"a": 1.5, "b": 1.5, "c": 0.5}, "frequency_below_which_heat_is_carried_in_100_nm_grains_cm-1": {"50%": 64, "90%": 193}, "percent_of_heat_by_the_lowest_three_branches_in_100_nm_grains": 68, "lattice_thermal_diffusivity_mm2_per_s": 0.62, "isochoric_heat_capacity_MJ_per_m3_K": 2.21, "heat_carriers": {"median_free_path_nm": 5.6, "median_speed_km_per_s": 2.1, "median_lifetime_ps": 2.7, "percent_of_heat_capacity_that_carries_half_the_heat": 1.6}, "heat_carriers_along_the_best_direction": {"median_speed_km_per_s": 1.6, "median_lifetime_ps": 2.6, "percent_of_heat_capacity_that_carries_half_the_heat": 1.3}, "heat_carriers_along_the_worst_direction": {"median_speed_km_per_s": 1.4, "median_lifetime_ps": 4.2, "percent_of_heat_capacity_that_carries_half_the_heat": 0.3}, "frequency_below_which_heat_is_carried_cm-1": {"50%": 55, "90%": 188}, "percent_of_heat_by_frequency_cm-1": {"0 to 25": 15, "25 to 50": 29, "50 to 75": 19, "75 to 100": 9, "100 to 125": 4, "125 to 150": 6, "150 to 175": 4, "175 to 200": 7, "200 to 225": 2, "225 to 250": 2, "over 250": 3}, "percent_of_heat_by_branch": {"1": 18, "2": 27, "3": 27, "4": 3, "5": 3, "6": 5, "7 to 18": 16}, "modes_that_carry_the_most_heat": [{"branch": 3, "at": "q = (1/15, 0, 0)", "equivalent_wavevectors": 4, "frequency_cm-1": 27, "speed_km_per_s": 4.4, "lifetime_ps": 30, "percent_of_heat": 7.7}, {"branch": 2, "at": "q = (1/15, 1/15, 0)", "equivalent_wavevectors": 4, "frequency_cm-1": 23, "speed_km_per_s": 2.7, "lifetime_ps": 41, "percent_of_heat": 3.4}, {"branch": 3, "at": "q = (1/15, 0, 1/9)", "equivalent_wavevectors": 8, "frequency_cm-1": 35, "speed_km_per_s": 4.1, "lifetime_ps": 6.2, "percent_of_heat": 2.3}, {"branch": 2, "at": "q = (1/15, 1/15, 1/9)", "equivalent_wavevectors": 8, "frequency_cm-1": 28, "speed_km_per_s": 2.7, "lifetime_ps": 15, "percent_of_heat": 2.1}, {"branch": 1, "at": "q = (1/15, 0, 1/9)", "equivalent_wavevectors": 8, "frequency_cm-1": 15, "speed_km_per_s": 2.1, "lifetime_ps": 23, "percent_of_heat": 2.1}, {"branch": 1, "at": "q = (1/15, 0, 0)", "equivalent_wavevectors": 4, "frequency_cm-1": 16, "speed_km_per_s": 2.7, "lifetime_ps": 17, "percent_of_heat": 1.8}, {"branch": 2, "at": "q = (1/15, 0, 1/9)", "equivalent_wavevectors": 8, "frequency_cm-1": 22, "speed_km_per_s": 2.7, "lifetime_ps": 9.8, "percent_of_heat": 1.6}, {"branch": 2, "at": "q = (1/15, 0, 0)", "equivalent_wavevectors": 4, "frequency_cm-1": 17, "speed_km_per_s": 2.8, "lifetime_ps": 13, "percent_of_heat": 1.4}], "heat_capacity_weighted_anharmonic_linewidth_percent_of_frequency": 7.5, "cubic_forces_at_classical_thermal_displacements_percent_of_harmonic": 26, "four_phonon_percent_of_heat_carrying_phonons_scattering": 17, "tunnelling_percent_of_conductivity": 14}, "ground_state": {"method": "r²SCAN", "program": "dft", "energy_above_hull_meV_per_atom": 4, "magnetic_order": "none"}, "notes_on_the_results": {"notes": ["The conductivity would be 21% higher without four-phonon scattering, and 1% lower in the relaxation-time approximation.", "Our own correction for the longest sound waves, which phono3py's mesh samples poorly, gives 9% of the conductivity.", "The grains' walls are taken to scatter every phonon. The conductivity in grains includes 0.19 W/(m K) of tunnelling, which was calculated again with the walls' scattering added to the modes' widths. The values by axis within one grain include tunnelling.", "Tunnelling isn't calculated again for the mean values without four-phonon scattering and with one isotope of each element, but is held at 0.19 W/(m K).", "By the fitted force constants, the lowest optical mode at Γ is 108 cm⁻¹, moving the atoms mostly perpendicular to c, with 36% of its kinetic energy on Cl (35% on Cl2), 34% on Yb and 30% on Ca; and the lowest mode of the waves that double the cell, at Z, is 49 cm⁻¹, moving the atoms mostly perpendicular to c, with 85% of its kinetic energy on Yb. A mode can be low because its atoms are heavy, so these shares needn't show which atom is held most loosely.", "At 600 K its phonons are strongly damped. Heat then also shifts their frequencies, which is left out, and can change the value by a third or more.", "A separate calculation of its harmonic spectrum, by frozen waves, found no imaginary mode at its own wavevectors."]}, "run_times": {"this_property": ["Drawing of randomly displaced supercells: 2 s on 4 vCPUs (AMD EPYC).", "r²SCAN single point, 150 runs: from 9 s (18 atoms, 18 k-points) to 47 s (30 atoms, 15 k-points) on 4 vCPUs (Intel Xeon), summing to 50 min.", "r²SCAN single point, 10 runs: from 5 s (18 atoms, 60 k-points) to 24 s (30 atoms, 20 k-points) on 16 vCPUs, summing to 2.1 min.", "r²SCAN DFPT permittivity and Born charges with their ground state (6 atoms, 384 k-points, 1,536-point k-mesh for the field's response in a reduced basis, 3,240-point k-mesh for the sum of the electric susceptibility): 39 s on 16 vCPUs (AMD EPYC).", "phono3py and FourPhonon, phonon Boltzmann transport with three-phonon scattering and randomly sampled four-phonon processes, after a fit of force constants to given forces (6 atoms, 2,025 three-phonon q-points): 3.8 min on 16 vCPUs (AMD EPYC).", "Together these used 5.1 vCPU-hours."]}}